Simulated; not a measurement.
{"formula": "Cs2RbAs2", "space_group": "C2/c", "property": "magnetic ground state among collinear orders", "method": {"name": "r²SCAN+rVV10", "program": "dft", "known_error": "On metals with no moment on V to Ni or in an f shell in our tests, it told rightly whether a magnet has a net moment or is an antiferromagnet in 4 of 7, gave moments to 7 of 18 that have no magnetic order, and made weak magnets' moments several times too large. Its competing phases and elements may have used any of our builds. Put on one zero, their energies agreed within 0.13 meV per atom in nine of ten, but about one magnetic run in fifty ended in another state."}, "notes": ["The moments are spins alone, and a site's is that within a sphere whose radius is about 0.4 of its atom's shortest bond."], "caution": "Some of these results are doubtful; see the notes after them.", "structure": {"cell": {"a": 12.215, "b": 6.609, "c": 10.238, "beta": 105.84}, "sites": [["Cs", "8f", 0.1545, 0.1879, 0.1451], ["Rb", "4e", 0, 0.6677, 0.25], ["As", "8f", 0.157, 0.3126, 0.493]], "relaxed_in": "r²SCAN+rVV10", "starting_structure": "a calculated one from the Alexandria database"}, "values": {"magnetic_order": "ferromagnetic", "kind_of_order_is_decided_in_this_method": false, "net_moment_μB_per_formula_unit": 1.0, "magnetisation_T": 0.059, "site_moments_μB": {"Cs": 0.03, "As": 0.15}, "spin_polarisation_at_fermi_level_percent": -99, "whole_band_gap_of_the_insulating_spin_eV": 1.01, "list_of_orders": [{"order": "parallel spins", "energy_meV_per_magnetic_atom": 0}, {"order": "spins opposed in all of the As–As pairs at 4.60 Å and all at 5.67 Å", "energy_meV_per_magnetic_atom": 0.8}, {"order": "spins opposed in none of the As–As pairs at 4.60 Å and 1/3 at 5.67 Å (0.2 μB on only 3/4 of the As)", "energy_meV_per_magnetic_atom": 18.6}, {"order": "no moments", "energy_meV_per_magnetic_atom": 69}]}, "ground_state": {"method": "r²SCAN+rVV10", "program": "dft", "energy_above_hull_meV_per_atom": 52}, "notes_on_the_results": {"notes": ["By their coarse meshes of k-points, the list's energies can be several meV off.", "The polarisation is averaged over about 0.1 eV, and is negative since it favours the minority spin.", "The crystal's relaxation moved far from the starting structure.", "The magnetic order is undecided, since the lowest states are too close to rank with confidence. One of them has opposed spins and no net moment, and the values are for another. DFT often gives a metal weak moments that the real one lacks, so this one's may not be real.", "No state is clearly lower than this one, of those found from 18 collinear starts. The list's distances and energies, per As, are from rougher runs with fewer k-points, on the structure relaxed from parallel spins. With the full k-points, and relaxed only where that promised a gain, the best other state lies 0.8 meV per As higher. One rougher run, whose opposed spins are slight within the atomic spheres, ended 0.3 meV per As above parallel spins, and isn't counted among the other states.", "It is a half-metal, with its gap in the majority spin.", "The ground state's bands, in r²SCAN+rVV10, touch or overlap only slightly, and that functional can close a real gap."]}}